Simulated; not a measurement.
{"formula": "TiBi2", "space_group": "Fddd", "property": "dilute substitutional solute", "of": {"solute": "Si"}, "method": {"name": "r²SCAN supercell, relaxed in a fixed cell and corrected for its strain", "program": "dft", "known_error": "In pure non-magnetic metals, plain r²SCAN missed 22 measured heats of solution by 0.13 eV on average and up to 0.5, 32 changes of volume by 0.6 Å³ and up to 3.8, with transition metals' the worst, and 18 bindings with a vacancy by 0.07 eV and up to 0.2, and all three heats at saturation were 0.3 to 0.7 eV too high; no compound was checked."}, "notes": ["One atom of Si took the place of one of Bi or Ti in a supercell of 48 atoms that repeats every 10.2 Å, and the atoms were relaxed in the fixed cell. Each of three unlike sites was calculated.", "An element's sites are numbered in the order in which the structure lists them.", "The values leave out spin–orbit coupling."], "values": {"replaces": "Bi", "site": ["Bi", "16f", 0.125, 0.292, 0.125], "heat_of_solution_from_its_element_eV": 0.56, "chemical_potential_of_the_replaced_atom_for_that_heat_from_its_element_eV": 0.0, "heat_of_solution_at_saturation_eV": 2.18, "change_of_volume_Å3_per_solute_atom": -12.2}, "structure": {"origin_choice": 2, "cell": {"a": 5.798, "b": 10.241, "c": 19.64}, "sites": [["Ti", "16g", 0.125, 0.125, 0.2513], ["Bi", "16f", 0.125, 0.292, 0.125], ["Bi", "16g", 0.125, 0.125, 0.5467]], "relaxed_in": "r²SCAN", "starting_structure": "a calculated one from the Open Quantum Materials Database"}, "ground_state": {"method": "r²SCAN", "program": "dft", "energy_above_hull_meV_per_atom": 2, "magnetic_order": "none"}, "notes_on_the_results": {"notes": ["Its heat of solution on Bi1 is 0.56 eV, counted from Si (space group Fd-3m). That is for the growth of the host that favours the solute most, with a chemical potential, counted from the element at 0 K, of 0.00 eV for Bi, in equilibrium with elemental Bi. The heat would be 0.66 eV on Bi2 and 1.51 eV on Ti, in the growth that favours each. At saturation the heat on Bi1 is 2.18 eV, with chemical potentials, counted from the elements at 0 K, of −1.62 eV for Si and 0.00 eV for Bi, in equilibrium with elemental Bi, solid Ti₈Bi₉ from the Materials Project and solid Ti₄SiBi₂ (structure by analogy). That heat depends on how stable solid Ti₄SiBi₂ really is, for which only a predicted structure was used. The higher the heat at saturation, the less dissolves.", "With the Si on Bi1, relaxing moves the nearest atoms: 4 Ti by 0.11 Å inwards on average; 3 Bi by 0.13 Å inwards on average. The Si ends 0.11 Å off the site, and as nearest neighbours has 4 Ti at 2.86 Å and 3 Bi at 3.22 to 3.27 Å. By the cell's stress and the host's bulk modulus, each atom of Si would shrink the crystal by 12.2 Å³, or 50% of a mean atom's volume. For the fixed cell's strain, 0.02 eV has been taken off its energy there. This state has no moments, and no run started with one on the solute.", "On Bi2 the Si would change the volume by −12.6 Å³, and has 3 Bi at 2.91 to 3.36 Å and 4 Ti at 2.92 to 2.97 Å. On Ti it would change the volume by +9.0 Å³, and has 2 Ti at 2.60 Å and 8 Bi at 2.98 to 3.26 Å.", "No site between the atoms was calculated. Each cell was relaxed again after the Si had been pushed 0.3 Å off its place, so that no symmetry could hold it. That gained no more than 0.02 eV. A lower form may still have been missed. Zero-point motion and the entropy of vibrations are left out."]}, "run_times": {"this_property": ["Choice of a supercell: 3 s on 16 vCPUs (AMD EPYC).", "r²SCAN single point, 9 runs: from 56 s (12 atoms, 576 k-points) to 3.0 min (48 atoms, 3×3×3 k-mesh, spin-polarised) on 16 vCPUs (AMD EPYC), summing to 17 min.", "r²SCAN relaxation in a fixed cell, 9 runs (48 atoms, 3×3×3 k-mesh): from 53 s (4 steps) to 2.1 min (7 steps) on 16 vCPUs (AMD EPYC), summing to 13 min.", "Together these used 7.9 vCPU-hours.", "Its runs, timed or not, include those on the perfect crystal, but not any shared ones behind its elements' energies and its competing phases."]}}